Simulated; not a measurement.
{"formula": "Ca3RhC4", "space_group": "C2/m", "property": "plasma frequency and Fermi velocity", "method": {"name": "r²SCAN", "program": "The DFT code and BoltzTraP2 26.3.1", "known_error": "In our tests on 28 metals, its plasma frequencies missed the measured ones by 13% in the median and were mostly too high, most of all in the magnets Fe and FeSn, at 1.7 and 2.6 times the measured."}, "notes": ["BoltzTraP2 interpolated the bands from 1251 irreducible k-points. The sums over the Fermi surface are at 300 K, without spin–orbit coupling. The plasma frequency is Drude's, unscreened. All electrons are taken to have one mean free path λ, which isn't calculated. Correlations that make electrons heavier are left out."], "structure": {"cell": {"a": 17.018, "b": 3.747, "c": 4.047, "beta": 96.2}, "sites": [["Ca", "2a", 0, 0, 0], ["Ca", "4i", 0.176, 0, 0.7249], ["Rh", "2d", 0, 0.5, 0.5], ["C", "4i", 0.324, 0, 0.7595], ["C", "4i", 0.3953, 0, 0.6803]], "relaxed_in": "r²SCAN", "starting_structure": "a calculated one from the Open Quantum Materials Database"}, "values": {"plasma_frequency_eV": 2.47, "rms_fermi_velocity_1e5_m_per_s": 4.4, "resistivity_times_mean_free_path_1e-16_ohm_m2": 37.0, "lowest_plasma_frequency_eV": 2.13, "highest_plasma_frequency_eV": 2.68, "resistivity_times_mean_free_path_along_best_axis_1e-16_ohm_m2": 32.0, "resistivity_times_mean_free_path_along_worst_axis_1e-16_ohm_m2": 52.6}, "ground_state": {"method": "r²SCAN", "program": "dft", "energy_above_hull_meV_per_atom": 24, "magnetic_order": "none"}, "notes_on_the_results": {"notes": ["The plasma frequency is 2.68 eV along b, 2.58 at 18° from c and 2.13 at 18° from the normal to the bc plane, with a root mean square of 2.47. On their own k-mesh, these sums have 0.19 states per eV and atom at the Fermi level.", "The resistivity times λ is 32.0 × 10⁻¹⁶ Ω m² at 13° from c, 32.5 along b and 52.6 at 13° from the normal to the bc plane, with a harmonic mean of 37.0."]}, "run_times": {"this_property": ["r²SCAN single point with band energies, 5 runs (8 atoms, 384 k-points): from 8 s (bands at 467 k-points) to 18 s (bands at 1,251 k-points) on 16 vCPUs (AMD EPYC), summing to 65 s.", "BoltzTraP2, band interpolation and Boltzmann transport, 3 runs (8 atoms, 2 bands): from 3 s (162 irreducible k-points) to 8 s (1,251 irreducible k-points) on 4 vCPUs (AMD EPYC), summing to 14 s.", "Together these used 18 vCPU-minutes."]}}